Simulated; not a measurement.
{"formula": "LaY2Cu", "space_group": "P4mm", "property": "magnetic ground state among collinear orders", "method": {"name": "r²SCAN", "program": "dft", "known_error": "On metals with no moment on V to Ni or in an f shell in our tests, it told rightly whether a magnet has a net moment or is an antiferromagnet in 4 of 7, gave moments to 7 of 18 that have no magnetic order, and made weak magnets' moments several times too large. Its competing phases and elements may have used any of our builds. Put on one zero, their energies agreed within 0.13 meV per atom in nine of ten, but about one magnetic run in fifty ended in another state."}, "notes": ["The moments are spins alone, and a site's is that within a sphere whose radius is about 0.4 of its atom's shortest bond.", "A label such as Y1 counts that element's sites, in the structure's order.", "r²SCAN can give a metal moments that are too large, or that the real one lacks, and can choose the wrong order."], "caution": "Some of these results are doubtful; see the notes after them.", "values": {"magnetic_order": "ferromagnetic", "kind_of_order_is_decided_in_this_method": true, "net_moment_μB_per_formula_unit": 1.59, "magnetisation_T": 0.16, "site_moments_μB": {"La": 0.08, "Y1": 0.18, "Y2": 0.55}, "spin_polarisation_at_fermi_level_percent": -3, "list_of_orders": [{"order": "parallel spins", "energy_meV_per_magnetic_atom": 0}, {"order": "spins opposed in none of the Y2–Y2 pairs at 3.60 Å and half of the Y1–Y2 pairs at 6.87 Å", "energy_meV_per_magnetic_atom": 4.4}, {"order": "spins opposed in none of the Y2–Y2 pairs at 3.60 Å and all of the Y1–Y2 pairs at 6.87 Å", "energy_meV_per_magnetic_atom": 15.7}]}, "structure": {"cell": {"a": 3.6, "c": 8.898}, "sites": [["La", "1a", 0, 0, 0], ["Y", "1a", 0, 0, 0.3878], ["Y", "1b", 0.5, 0.5, 0.6714], ["Cu", "1b", 0.5, 0.5, 0.2198]], "relaxed_in": "r²SCAN", "starting_structure": "a calculated one from the Alexandria database"}, "ground_state": {"method": "r²SCAN", "program": "dft", "energy_above_hull_meV_per_atom": 80}, "notes_on_the_results": {"notes": ["By their coarse meshes of k-points, the list's energies can be several meV off.", "The polarisation is averaged over about 0.1 eV, and is negative since it favours the minority spin.", "This is the lowest state found from nine collinear starts. The list's distances and energies, per magnetic atom, are from rougher runs with fewer k-points, on the structure relaxed from parallel spins. With the full k-points, and relaxed only where that promised a gain, the best other state of short period (spins opposed in none of the Y2–Y2 pairs at 3.60 Å and all of Y1–Y2 at 6.87 Å) lies 12.6 meV per magnetic atom higher. An order that turns over less often, as with two layers up and two down, or unevenly, as with one spin in four, lies closer to parallel spins, at +6.8 meV per magnetic atom with the full k-points, but isn't counted as the best other state. The list leaves out further states, from +48 up. The atoms that count as magnetic here are half of the Y."]}}